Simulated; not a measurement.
{"property": "XPS core-level shifts at a defect", "host": "β-Ga₂O₃", "formula": "Ga2O3", "space_group": "C2/m", "defect": "Be on a site of Ga next to Zr on a site of Ga", "symbol": "Be_Ga–Zr_Ga(0)", "charge": 0, "series": ["Core-level shifts of Be in β-Ga₂O₃", "Core-level shifts of Zr in β-Ga₂O₃", "Core-level shifts of the host's atoms around a guest on a site of Ga next to Zr on a site of Ga in β-Ga₂O₃"], "method": "Every value is calculated by DFT, and not measured, in the plane-wave PAW program VASP 6.6.1. The cell has 170 sites, on a lattice from r²SCAN in our DFT code, with one mean-value k-point, a cutoff of 410 eV, a finer grid for the density than usual and the PAW files Be_GW, Ga_d_GW, O and Zr_sv. The start is the lowest state of this charge in an earlier search of many sites, shapes and spins, in r²SCAN and HSE06. Its relaxation is in the meta-GGA r²SCAN, as a closed shell. That state's bonds, charges and core levels are used to choose at most three atoms, within 5.5 Å of the defect. On that structure, r²SCAN, the screened hybrid HSE06 and the GGA PBEsol give each one's binding energy as the difference of two total energies (ΔSCF), without and with a whole core hole. Its electron leaves the cell, the valence electrons relax, and the atoms and the other core electrons are held. The hole has no spin, and there is no spin–orbit coupling. Such an energy holds a constant of the PAW file, so only its shift is given, from a reference in the same supercell. Our own code aligns each cell with the perfect one by its far atoms' core levels, and takes out the potential of a charged defect's images, as Kumagai and Oba's point charges (Phys. Rev. B 89, 195205) in the crystal's calculated static permittivity. Bader charges are from critic2, with the smooth valence density summed in the whole density's basins, so they can differ from all-electron ones. The warm-ups start from neutral atoms' density, which in a charged cell draws a harmless warning from VASP's mixer (BRMIX).", "definitions": "A positive shift is to a higher binding energy. It's that between two peaks of one sample, with one Fermi level, in the limit of few defects. A defect that moves the Fermi level also moves all the peaks together, which isn't counted. A charged defect's own potential is counted, with no screening by free carriers or by a nearby defect of the other sign. The initial-state part is from the Kohn–Sham core level in the ground state, and the screening part is the rest, which is negative where the electrons screen the hole better than at the reference. The final state is the one that an SCF with a closed shell reached, and there are no satellites, widths or intensities. Few atoms lie beside a dilute defect, so a shift doesn't show that its peak could be seen. A small v is a vacancy.", "lab_check": "This method missed its lab check, whose mark was a mean miss of 25%. On 36 shifts of a host's atom with one or two known bonds changed, r²SCAN's mean miss was 0.63 eV, or 56% of the measured shifts' mean size (59% in HSE06 and 52% in PBEsol). Of the 34 that were measured at 0.3 eV or more, it gave 33 the right sign and 1 almost no shift, but it gave the smaller shift of Si–H in silicon the wrong sign. All are lines of O, C, Si, Ge or As, so no metal's line was checked, and none was measured at a lone defect in a bulk crystal. They are of the same bond at a surface, at an interface or in a film, where its strain, screening and charge differ. Our shift was too large in 13 of the 14 where our defect was charged (mostly O–H), and too small in 15 of the 22 where it was neutral. On 6 shifts between two forms of a guest, mostly in heavily doped or implanted samples, r²SCAN's mean miss was 2.55 eV (89%), with every sign right. Most of that miss is from two shifts in SiO₂ between forms of opposite charge, which it made about 2.5 times too large.", "known_error": "In our tests in r²SCAN, a cell about twice as large moved 35 shifts at 16 charged defects by a mean 0.02 eV (1.5% of their mean size) and at most 0.08, and 12 shifts at 6 neutral ones by a mean 0.04 eV (6%) and at most 0.15, at a deep defect in silicon. A cutoff of 600 eV with harder PAW files for the light elements moved 20 shifts by a mean 0.01 eV (0.7%). Like atoms' core levels in the perfect cells differ by up to 0.04 eV, and mostly by under 0.01, so a shift of under 0.1 eV means little. Searching 61 defects again, with three times the random moves, found a lower state at 7 of their 183 stable charges (4%).", "notes": ["For Be 1s, r²SCAN's initial-state shifts are rough, and so are its screening parts. The whole shifts aren't affected."], "lines": [{"line": "Be 1s", "atom": "Be1", "which": "the defect's own Be", "neighbours_in_r²SCAN": "4 O at 1.62 to 1.74 Å", "Bader_charge_in_r²SCAN_e": 1.75, "against": "the line of Be_Ga(-1) in the same crystal", "shift_eV": {"r²SCAN": 0.51, "HSE06": 0.5, "PBEsol": 0.5}, "agreement_between_methods": "The three methods agree on the sign. They span 0.01 eV, or 2% of their mean size.", "parts_in_r²SCAN_eV": {"initial_state": 0.55, "screening": -0.04}, "alignment_and_images_included_in_r²SCAN_eV": 0.38, "reference_sites_in_r²SCAN": [{"neighbours": "4 O at 1.65 to 1.83 Å", "Bader_charge_e": 1.74}]}, {"line": "Zr 3d", "atom": "Zr2", "which": "the defect's own Zr", "neighbours_in_r²SCAN": "6 O at 1.97 to 2.30 Å", "Bader_charge_in_r²SCAN_e": 2.65, "against": "the line of Zr_Ga(+1) in the same crystal", "shift_eV": {"r²SCAN": -0.52, "HSE06": -0.53, "PBEsol": -0.5}, "agreement_between_methods": "The three methods agree on the sign. They span 0.03 eV, or 6% of their mean size.", "parts_in_r²SCAN_eV": {"initial_state": -0.51, "screening": -0.01}, "alignment_and_images_included_in_r²SCAN_eV": -0.35, "reference_sites_in_r²SCAN": [{"neighbours": "6 O at 2.02 to 2.18 Å", "Bader_charge_e": 2.68}]}, {"line": "O 1s", "atom": "O6", "which": "the O whose bonds the defect changes most, or one of several such, which is on or near a site of its own, 1.7 Å from the nearest part of the defect", "neighbours_in_r²SCAN": "1 Be at 1.74 Å, 1 Ga at 1.97 Å and 1 Zr at 1.97 Å", "Bader_charge_in_r²SCAN_e": -1.37, "against": "the line of O on the same kind of site in the perfect crystal", "shift_eV": {"r²SCAN": -0.29, "HSE06": -0.29, "PBEsol": -0.28}, "shift_from_the_mean_line_of_all_its_sites_eV": {"r²SCAN": -0.51, "HSE06": -0.52, "PBEsol": -0.5}, "agreement_between_methods": "The three methods agree on the sign. They span 0.01 eV, or 3% of their mean size.", "parts_in_r²SCAN_eV": {"initial_state": -0.23, "screening": -0.06}, "alignment_and_images_included_in_r²SCAN_eV": 0.03, "reference_sites_in_r²SCAN": [{"share": 0.33, "neighbours": "4 Ga at 1.87 to 2.08 Å", "Bader_charge_e": -1.31, "shift_from_the_mean_eV": 0.1}, {"share": 0.33, "neighbours": "3 Ga at 1.84 to 1.94 Å", "Bader_charge_e": -1.3, "shift_from_the_mean_eV": 0.12}, {"is_this_atom's": true, "share": 0.33, "neighbours": "3 Ga at 1.84 to 1.94 Å", "Bader_charge_e": -1.3, "shift_from_the_mean_eV": -0.22}]}], "structure_in_r²SCAN": {"shape": "One Be lies on a 4-fold site of Ga, with 4 O at 1.62 to 1.74 Å. One Zr lies on a 6-fold site of Ga, with 6 O at 1.97 to 2.30 Å. Those two atoms are 3.17 Å apart. The site of Ga that holds Be is of kind 1 of 2, which has 4 O at 1.84 to 1.87 Å in the perfect crystal. The site of Ga that holds Zr is of kind 2 of 2, which has 6 O at 1.94 to 2.08 Å in the perfect crystal.", "largest_force_eV_per_Å": 0.03, "nearest_and_most_shifted_atoms": {"columns": "atom, x, y and z (Å from the defect's middle), Bader charge (e), and initial-state shift (eV; Be 1s, Ga 2p, O 1s and Zr 3d) from its own site in the perfect crystal, or for one of the defect's own atoms from its reference", "rows": ["Be1 0.087 -0.750 1.396 +1.75 +0.55", "Zr2 -0.087 0.750 -1.396 +2.65 -0.51", "O3 0.987 -2.086 1.607 -1.40 -0.65", "O4 0.961 0.672 1.485 -1.40 -0.35", "O5 -1.211 -0.704 2.529 -1.41 -0.64", "O6 -0.399 -0.841 -0.273 -1.37 -0.23", "O7 -0.432 2.456 -0.383 -1.30 +0.28", "O8 1.952 0.811 -1.299 -1.31 +0.27", "O9 -2.030 0.810 -2.305 -1.34 +0.10", "O10 0.091 -0.720 -3.024 -1.33 +0.07", "O11 0.083 2.366 -3.028 -1.33 -0.03", "Ga12 0.065 -3.638 1.312 +1.91 -0.15", "Ga13 0.091 2.284 1.404 +1.90 +0.09", "Ga14 -0.074 -2.283 -1.580 +1.99 +0.14", "Ga15 -0.065 3.921 -1.656 +2.00 +0.13", "Ga16 2.875 -2.201 1.915 +1.99 -0.10", "Ga17 -1.436 -2.194 3.940 +1.99 -0.15", "Ga18 2.911 2.369 -1.007 +1.91 +0.17"]}, "references": {"Be_Ga(-1)": "One Be lies on a 4-fold site of Ga, with 4 O at 1.65 to 1.83 Å. The site of Ga that holds Be is of kind 1 of 2, which has 4 O at 1.84 to 1.87 Å in the perfect crystal.", "Zr_Ga(+1)": "One Zr lies on a 6-fold site of Ga, with 6 O at 2.02 to 2.18 Å. The site of Ga that holds Zr is of kind 2 of 2, which has 6 O at 1.94 to 2.07 Å in the perfect crystal."}, "primitive_cell_Å": ["0.0000 3.0398 0.0000", "-1.3888 0.0000 5.6410", "6.1283 -1.5199 0.0022"], "supercell_matrix": [[-2, -2, -1], [-4, 1, 0], [1, -1, -2]], "nearest_image_Å": 12.6}, "run_times": ["r²SCAN relaxation in VASP, with core levels and a triplet's single point, 3 runs (170 atoms): 1,327 to 2,026 s each on 16 vCPUs (AMD EPYC, Intel Xeon).", "r²SCAN relaxation of the perfect cell in VASP, with core levels (170 atoms): 1,010 s on 16 vCPUs (AMD EPYC).", "r²SCAN single point in VASP, and its Bader charges in critic2, 4 runs (170 atoms): 614 to 839 s each on 16 vCPUs (AMD EPYC).", "r²SCAN single points without a core hole and with each, in VASP, from a semilocal warm-up, 4 runs (170 atoms): 1,237 to 2,267 s each on 16 vCPUs (AMD EPYC).", "HSE06 single point without a core hole, in VASP, from a semilocal warm-up, 4 runs (170 atoms): 2,408 to 3,884 s each on 16 vCPUs (AMD EPYC, Intel Xeon).", "HSE06 single point with a core hole, in VASP, from a semilocal warm-up, 8 runs (170 atoms): 2,347 to 3,815 s each on 16 vCPUs (AMD EPYC, Intel Xeon).", "PBEsol single points without a core hole and with each, in VASP, from a semilocal warm-up, 4 runs (170 atoms): 457 to 1,195 s each on 16 vCPUs (AMD EPYC, Intel Xeon).", "PBEsol single point without a core hole, in VASP, from a semilocal warm-up (170 atoms): 371 s on 16 vCPUs (AMD EPYC)."]}